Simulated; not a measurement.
{"formula": "CaAl2", "space_group": "Fd-3m", "property": "relaxed structure and ground state", "method": {"name": "r²SCAN+D3", "program": "dft", "in_general": "The crystal is relaxed with density functional theory in a plane-wave PAW code, using r²SCAN+D3, with spin. That is r²SCAN, a meta-GGA functional, with the D3(BJ) correction for dispersion forces. DFT starts from a learned potential's guess (PET-MAD or PET-OMat) where that lies near the starting structure, and from the starting structure too where the guess goes far. A few collinear magnetic orders are tried wherever a moment survives, and the relaxation keeps the starting symmetry unless such an order lowers it. All this is at 0 K, for perfectly ordered crystals, without zero-point energy, spin–orbit coupling or a Hubbard U. D3 adds an attraction between pairs of atoms, whose strength goes by their elements and their numbers of neighbours. It is used with Becke–Johnson damping and without its three-body term. D4 has one, but its pair terms differ too, since they depend on charges and have other fitted numbers. In the binding between layers, chains or molecules, that difference outweighed the triples in about half of 38 crystals that we compared. For some elements the pairs' strength can change abruptly with the number of neighbours, which put steps of up to 75 meV per atom in the energies of their measured crystals as we scaled the cells. Such steps turned up with Cr, Mn, Fe, Co, Ni, Ge, Mo, Tc, Ru, Pd, In, Sn, W, Re, Tl and Pb, though seldom with some of them."}, "values": {"volume_Å3_per_atom": 20.79, "density_g_per_cm3": 2.5, "formation_energy_eV_per_atom": -0.37, "band_gap_eV": 0.0, "magnetic_order": "none"}, "structure": {"origin_choice": 2, "cell": {"a": 7.932}, "sites": [["Ca", "8a", 0.125, 0.125, 0.125], ["Al", "16d", 0.5, 0.5, 0.5]], "relaxed_in": "r²SCAN+D3", "starting_structure": "a measured one from the Crystallography Open Database", "before_relaxation": {"space_group": "Fd-3m", "origin_choice": 2, "cell": {"a": 8.02}, "sites": [["Ca", "8a", 0.125, 0.125, 0.125], ["Al", "16d", 0.5, 0.5, 0.5]]}}, "measured": ["Measured at an unlisted temperature: a = 8.020 Å (Zeitschrift für Kristallographie 100, 540, 1939; COD 1010450). Cells that old were often given in kX units, and so may be 0.2% too short. The relaxed volume is 3.3% smaller."], "notes_on_the_results": {"notes": ["Relaxed CaAl₂: space group Fd-3m, 6 atoms in the primitive cell, 20.79 Å³ per atom, 2.50 g/cm³", "Neighbours: Ca has 12 Al at 3.29 Å and 4 Ca at 3.43 Å. Al has 6 Al at 2.80 Å and 6 Ca at 3.29 Å [icosahedron].", "Formation energy: −0.370 eV per atom, from fcc Ca (space group Fm-3m) and fcc Al (space group Fm-3m).", "Magnetism: no moments. No lower state came from starting with parallel or opposed spins.", "Band gap (r²SCAN+D3): none, so it is a metal. The density of states at the Fermi level, averaged over about 0.1 eV, is 0.41 per eV per atom."]}, "run_times": {"this_calculation": ["r²SCAN+D3 single point, 8 runs (6 atoms): from 1 s (7×7×7 k-mesh, light settings) to 6 s (7×7×7 k-mesh, spin-polarised, light settings) on 4 vCPUs (AMD EPYC), summing to 26 s.", "r²SCAN+D3 single point, 3 runs (12 atoms, spin-polarised, light settings): from 7 s (256 k-points) to 7 s (216 k-points) on 16 vCPUs, summing to 21 s.", "r²SCAN+D3 relaxation (6 atoms, 7×7×7 k-mesh, 4 steps): 8 s on 4 vCPUs (AMD EPYC).", "r²SCAN+D3 single point with band energies (6 atoms, 7×7×7 k-mesh, bands at 72 k-points): 3 s on 4 vCPUs (AMD EPYC).", "s-dftd3, D3 dispersion energies at several volumes (6 atoms): 1 s on 4 vCPUs (AMD EPYC).", "Together these used 8.1 vCPU-minutes."]}}